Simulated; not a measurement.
{"formula": "WIrPt", "space_group": "Imm2", "property": "electric field gradients and quadrupole couplings", "method": {"name": "r²SCAN", "program": "dft", "known_error": "These runs use's own PAW data, which differ from the ground state's."}, "notes": ["The gradients are for atoms at rest. Vzz is the tensor's principal value of largest size. A coupling is the size of eQVzz/h, for the isotope's tabulated quadrupole moment Q (Stone, IAEA, INDC(NDS)-0833, 2021).", "Spin–orbit coupling is left out, which can move the gradients at and beside W, Ir and Pt. In our tests it moved some heavy elements' by next to nothing, and Bi's in Bi₂Se₃ by over half.", "We haven't compared a gradient at W and Pt with measurement, so the known error doesn't cover it."], "caution": "Some of these results are doubtful; see the notes after them.", "values": {"sites": {"W": {"Vzz_1e21_V_per_m2": 4.98, "asymmetry": 0.15}, "Ir": {"Vzz_1e21_V_per_m2": 6.97, "asymmetry": 0.49, "Vzz_axis": "along b", "isotope": "191Ir", "quadrupole_coupling_size_MHz": 137, "highest_NQR_line_MHz": 71.4}, "Pt": {"Vzz_1e21_V_per_m2": -7.85, "asymmetry": 0.42}}}, "structure": {"cell": {"a": 2.757, "b": 3.887, "c": 8.366}, "sites": [["W", "2a", 0, 0, 0], ["Ir", "2a", 0, 0, 0.3443], ["Pt", "2a", 0, 0, 0.6704]], "relaxed_in": "r²SCAN", "starting_structure": "a calculated one from the Alexandria database"}, "ground_state": {"method": "r²SCAN", "program": "dft", "energy_above_hull_meV_per_atom": 62, "magnetic_order": "none"}, "notes_on_the_results": {"notes": ["By Löwdin's projections in the DFT code, Ir's d orbitals hold 7.94 electrons, and dxy + dx²−y² − (dxz + dyz)/2 − dz² is +0.06, with z along the axis of Vzz. These counts move charge from anions to cations, so they compare only between sites with like neighbours, and to about 0.03 electron. A positive imbalance makes Vzz more positive, but uneven p orbitals, which aren't counted, often outweigh it.", "The gradient at Pt is what is left of large parts that cancel.", "The gradient at Ir is less sure than the known error says.", "At W and Pt, a coarser mesh of k-points may change the gradient by up to a quarter, or by 0.04 × 10²¹ V/m² where it is small."]}, "run_times": {"this_property": ["r²SCAN single point with electric field gradients (3 atoms, 24,000 k-points): 6.3 min on 4 vCPUs (Intel Xeon).", "r²SCAN single point with electric field gradients on a coarser k-mesh as a check (3 atoms, 9,000 k-points): 2.4 min on 4 vCPUs (Intel Xeon).", "r²SCAN single point (3 atoms, 4,608 k-points): 23 s on 4 vCPUs (AMD EPYC).", "Together these used 37 vCPU-minutes."]}}